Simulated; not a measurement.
{"material": "amorphous Co₈₁B₁₉", "nominal_atomic_percent": {"B": 19.0, "Co": 81.0}, "how_its_cells_were_made": "The learned potential PET-OMat-S 1.0 cooled 4 melts of about 100 atoms (starting temperature 2500 to 2700 K) at 68 to 73 K/ps, with its pressure corrected to DFT's, to 45% of their starting temperature, and then to 300 K in a few ps. VASP, in r²SCAN at one k-point, with collinear spin from a ferromagnetic start, then relaxed each glass's atoms and volume at 0 K. So fast a quench leaves more disorder than a real glass has, and the composition may really crystallise or unmix.", "cell": "Number 1 of 4. One cell's values scatter about the glass's.", "atoms_in_the_cell": {"B": 19, "Co": 81}, "structure": {"method": "A learned potential's quench, relaxed in r²SCAN by VASP.", "cubic_cell_side_angstrom": 9.935, "positions_angstrom": {"B": [[4.47, 7.75, 0.33], [2.43, 6.21, 8.67], [7.39, 8.57, 7.44], [2.26, 9.2, 8.22], [7.86, 7.27, 0.29], [5.57, 5.85, 8.02], [5.61, 9.63, 2.17], [5.18, 2.95, 2.71], [7.3, 2.98, 7.79], [3.07, 7.92, 3.34], [3.34, 2.58, 7.38], [7.2, 3.1, 3.28], [4.36, 4.03, 7.64], [2.85, 4.88, 1.47], [2.71, 0.78, 2.11], [0.0, 7.64, 2.94], [5.21, 5.16, 4.62], [9.79, 0.81, 7.53], [6.55, 1.3, 5.5]], "Co": [[2.91, 0.26, 9.93], [3.59, 0.57, 7.55], [6.26, 6.92, 4.05], [8.98, 2.21, 1.74], [0.82, 4.12, 2.14], [7.72, 2.94, 5.8], [3.75, 6.53, 4.62], [1.32, 7.72, 4.71], [9.86, 5.65, 3.82], [4.57, 4.01, 1.0], [4.61, 0.63, 5.37], [6.96, 9.21, 5.41], [1.49, 5.7, 0.39], [1.83, 5.58, 5.59], [1.56, 1.61, 8.38], [8.31, 4.46, 2.07], [9.26, 3.28, 3.86], [8.15, 6.76, 2.28], [9.11, 5.53, 0.14], [2.6, 9.8, 4.14], [0.58, 5.26, 8.12], [8.24, 1.22, 3.9], [2.48, 1.73, 5.68], [0.42, 9.28, 8.96], [1.61, 3.57, 6.91], [1.91, 6.29, 2.8], [3.55, 2.06, 3.62], [2.3, 7.85, 0.1], [5.96, 4.75, 6.47], [7.35, 8.97, 3.15], [6.06, 4.9, 2.75], [7.79, 0.91, 7.15], [1.49, 8.91, 2.26], [5.9, 3.98, 8.89], [1.39, 9.78, 6.45], [6.52, 1.56, 9.14], [3.66, 4.4, 3.26], [4.28, 6.48, 2.06], [7.83, 9.19, 9.37], [6.19, 7.88, 1.38], [8.09, 4.97, 7.74], [2.75, 4.08, 8.99], [5.33, 7.46, 6.34], [5.99, 1.14, 3.47], [3.32, 8.51, 6.0], [3.61, 5.9, 7.11], [7.14, 0.61, 1.27], [9.2, 9.66, 1.8], [4.21, 2.2, 9.22], [6.27, 7.47, 8.82], [9.9, 7.66, 0.79], [2.59, 2.73, 1.34], [0.0, 1.68, 5.62], [1.61, 3.6, 4.35], [6.62, 5.55, 0.53], [9.37, 2.84, 7.71], [5.48, 2.31, 7.0], [9.88, 9.54, 4.19], [9.18, 8.91, 6.54], [4.64, 1.39, 1.46], [0.58, 3.38, 9.81], [4.26, 5.94, 9.54], [9.0, 1.28, 9.46], [3.84, 8.95, 1.83], [9.68, 6.48, 6.22], [7.6, 5.03, 4.61], [1.5, 7.46, 7.42], [7.43, 6.8, 6.44], [0.95, 1.1, 0.86], [8.58, 7.55, 4.51], [5.26, 9.61, 9.81], [8.92, 7.24, 8.38], [6.62, 2.88, 1.28], [8.14, 3.5, 9.67], [5.65, 3.17, 4.63], [3.69, 3.94, 5.66], [1.03, 1.56, 3.22], [3.93, 8.08, 8.29], [9.66, 4.29, 5.88], [5.71, 9.66, 7.5], [4.9, 8.74, 3.97]]}}, "density": {"method": "The volume that VASP's r²SCAN gave after the learned potential's quench.", "known_error": "Against 31 measured amorphous metals it was 3% high on average, and its root-mean-square error in a change was 9%.", "g_per_cm3": 8.43}}